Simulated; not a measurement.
{"formula": "C13H10AgF3N4O3S", "space_group": "P-1", "property": "spin–orbit splittings at the band edges", "method": {"name": "r²SCAN with spin–orbit coupling", "program": "dft", "known_error": "In our tests on 11 semiconductors with no atom heavier than tellurium, r²SCAN's split-off energies were typically 5% under the measured ones (in Carrier and Wei, arXiv:cond-mat/0403409), while its gaps are usually too narrow, and its spin splittings have had only one test against measurement (Sakano et al., arXiv:1205.3005)."}, "notes": ["The bands, and so the gap, were made self-consistent with spin–orbit coupling, with no atom moved.", "The crystal has an inversion, which with time reversal keeps every level twofold, so no band's spins are split.", "Coordinates of k are in the reciprocal axes of the conventional cell.", "The remaining notes are on the crystal's structure and ground state.", "r²SCAN+rVV10 puts Cu's and Ag's filled d levels too high, so such a compound's gap is typically 0.6 to 1.1 eV too narrow, and can close."], "values": {"r²SCAN_gap_without_the_coupling_eV": 1.58, "r²SCAN_gap_with_the_coupling_eV": 1.57, "valence_top_at": "near k = (0.33, 0.5, 0.33)", "conduction_bottom_at": "zone-boundary point k = (0, 0.5, 0.5)", "valence_spin_splitting_meV": 0, "valence_spin_splitting_coefficient_α_eV_Å": 0, "conduction_spin_splitting_meV": 0, "conduction_spin_splitting_coefficient_α_eV_Å": 0}, "structure": {"cell": {"a": 8.777, "b": 8.766, "c": 10.68, "alpha": 74.89, "beta": 71.03, "gamma": 84.09}, "sites": [["Ag", "2i", 0.1224, 0.1282, 0.4437], ["C", "2i", 0.0563, 0.3754, 0.7661], ["C", "2i", 0.0918, 0.5449, 0.2237], ["C", "2i", 0.1086, 0.6507, 0.4042], ["C", "2i", 0.1134, 0.284, 0.6718], ["C", "2i", 0.1589, 0.451, 0.1236], ["C", "2i", 0.1744, 0.559, 0.312], ["C", "2i", 0.1904, 0.9964, 0.1898], ["C", "2i", 0.2696, 0.9095, 0.0956], ["C", "2i", 0.3951, 0.947, 0.2881], ["C", "2i", 0.4167, 0.6801, 0.6418], ["C", "2i", 0.4182, 0.8371, 0.0994], ["C", "2i", 0.4823, 0.8595, 0.197], ["C", "2i", 0.5003, 0.2575, 0.9973], ["O", "2i", 0.1164, 0.7575, 0.6652], ["O", "2i", 0.2213, 0.7926, 0.8415], ["O", "2i", 0.3059, 0.969, 0.612], ["N", "2i", 0.0325, 0.2704, 0.5881], ["N", "2i", 0.2501, 0.0127, 0.2863], ["N", "2i", 0.3053, 0.4001, 0.1037], ["N", "2i", 0.3569, 0.3141, 0.0055], ["H", "2i", 0.0754, 0.0548, 0.1897], ["H", "2i", 0.1262, 0.3833, 0.8312], ["H", "2i", 0.0838, 0.4261, 0.0676], ["H", "2i", 0.1679, 0.6638, 0.4752], ["H", "2i", 0.2259, 0.2173, 0.6619], ["H", "2i", 0.2176, 0.8973, 0.0196], ["H", "2i", 0.2891, 0.4985, 0.3072], ["H", "2i", 0.4019, 0.1923, 0.7981], ["H", "2i", 0.4403, 0.9655, 0.3659], ["H", "2i", 0.4361, 0.7221, 0.9363], ["S", "2i", 0.2457, 0.8154, 0.697], ["F", "2i", 0.3935, 0.5345, 0.7234], ["F", "2i", 0.438, 0.6689, 0.5141], ["F", "2i", 0.4464, 0.2665, 0.3565]], "relaxed_in": "r²SCAN+rVV10", "starting_structure": "a measured one from the Crystallography Open Database"}, "ground_state": {"method": "r²SCAN+rVV10", "program": "dft", "energy_above_hull_meV_per_atom": 340, "magnetic_order": "none"}, "notes_on_the_results": {"notes": ["Without the coupling, neither edge is a threefold level that lies clear of the other bands, so no split-off energy is given.", "The remaining notes are on the crystal's structure and ground state.", "Its volume ends 6% smaller than in the measured structure from which it began. The calculation leaves out thermal and zero-point expansion."]}, "run_times": {"this_property": ["r²SCAN single point, 2 runs (70 atoms): 15 s (18 k-points) and 34 s (60 k-points) on 16 vCPUs (AMD EPYC).", "r²SCAN single point with band energies, 3 runs (70 atoms, 18 k-points): from 22 s (bands at 15 k-points) to 41 s (bands at 60 k-points) on 16 vCPUs (AMD EPYC), summing to 95 s.", "r²SCAN+SOC single point with band energies (70 atoms, 18 k-points, with a search for the band edges over many further k-points): 55 s on 16 vCPUs (AMD EPYC).", "Together these used 53 vCPU-minutes."]}}